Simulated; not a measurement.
{"formula": "ZrTeS2", "space_group": "P2_1/m", "property": "band gap", "method": {"name": "HSE06, without phonons or spin–orbit coupling, but for the values that name the coupling", "program": "dft", "known_error": "In our tests on 27 semiconductors to which it gave under 1 eV, HSE06 missed the measured gap by 0.2 eV on average."}, "notes": ["HSE06's band edges were sought on its k-mesh, at points where the ground state's bands lie at or near their edges, and where its own levels pointed to a narrower gap. So a place that symmetry doesn't fix is usually taken from those bands, and is only rough.", "The change that spin–orbit coupling makes to the gap is from HSE06 made self-consistent with it.", "Coordinates of k are in the reciprocal axes of the conventional cell."], "values": {"band_gap_eV": 0.57, "gap_type": "indirect", "valence_top_at": "near k = (0.15, 0, −0.1)", "conduction_bottom_at": "zone-boundary point k = (0.5, 0, −0.5)", "least_direct_gap_eV": 0.82, "least_direct_gap_at": "near k = (0.49, 0, −0.21)", "band_gap_with_spin_orbit_eV": 0.6, "least_direct_gap_with_spin_orbit_eV": 0.85}, "structure": {"cell": {"a": 5.141, "b": 3.771, "c": 9.831, "beta": 101.83}, "sites": [["Zr", "2e", 0.1925, 0.25, 0.356], ["Te", "2e", 0.6502, 0.25, 0.8487], ["S", "2e", 0.0954, 0.25, 0.7888], ["S", "2e", 0.7281, 0.25, 0.4548]], "relaxed_in": "r²SCAN+rVV10", "starting_structure": "a calculated one from the Open Quantum Materials Database"}, "ground_state": {"method": "r²SCAN+rVV10", "program": "dft", "energy_above_hull_meV_per_atom": 68, "band_gap_eV": 0.15, "band_gap_with_spin_orbit_eV": 0.2, "magnetic_order": "none"}, "notes_on_the_results": {"notes": ["The coupling changes the ground state's gap by at most a third, and on average narrows its direct gaps by under a third of the least one, so the bands are taken not to be inverted by it."]}, "run_times": {"this_property": ["HSE06 single point with band energies, 6 runs (8 atoms): from 15 s (50 k-points, bands at 10 k-points) to 25 s (105 k-points, bands at 14 k-points) on 16 vCPUs (AMD EPYC), summing to 1.9 min.", "HSE06+SOC single point with band energies, 3 runs (8 atoms, 50 k-points): from 85 s (bands at 5 k-points) to 1.9 min (bands at 10 k-points) on 16 vCPUs (AMD EPYC), summing to 5.0 min.", "Together these used 1.8 vCPU-hours."]}}